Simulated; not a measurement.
{"title": "Next cycle's ligand exchange, on α-cristobalite SiO₂(101) with 4.9 single silanols per nm²: first SnCl₄ binds at O–H and loses Cl as HCl; then H₂O replaces the grafted group's Cl with OH, releasing HCl (three times); and in this step HfCl₄ binds at the grafted group's O–H and loses Cl as HCl", "sort": "next cycle's ligand exchange", "process": "Steps of this sort occur in a precursor's half-cycle of atomic layer deposition. These molecules and this surface are one of many combinations that were calculated for comparison, and need not be a working process.", "equation": "Sn–O–H* + HfCl₄ → Sn–O–HfCl₃* + HCl", "notation": "A star marks what is bound to the surface. The atoms before a grafted atom count the surface's hydrogens that its ligands have taken, and it may be bonded to more.", "surface": "α-cristobalite SiO₂(101) with 4.9 single silanols per nm², carrying the product of O–H* + SnCl₄ → O–SnCl₃* + HCl, and then of O–SnCl₃* + H₂O → O–SnCl₂(OH)* + HCl, and then of O–SnCl₂(OH)* + H₂O → O–SnCl(OH)₂* + HCl, and then of O–SnCl(OH)₂* + H₂O → O–Sn(OH)₃* + HCl. Its Sn atom is bonded to one O and one OH of the face's own", "molecules": ["SnCl₄, tin tetrachloride", "H₂O, water", "HfCl₄, hafnium tetrachloride", "HCl, hydrogen chloride"], "series": [{"series": "on α-cristobalite SiO₂(101) with 4.9 single silanols per nm²: first SnCl₄ binds at O–H and loses Cl as HCl; then H₂O replaces the grafted group's Cl with OH, releasing HCl (three times); and in this step MCl₄ binds at the grafted group's O–H and loses Cl as HCl", "what_changes": "the central atom M", "here": "Hf"}, {"series": "on α-cristobalite SiO₂(101) with 4.9 single silanols per nm²: first SnCl₄ binds at O–H and loses Cl as HCl; then H₂O replaces the grafted group's Cl with OH, releasing HCl (three times); and in this step HfL₄ binds at the grafted group's O–H and loses L as HL", "what_changes": "the ligand L", "here": "Cl"}, {"series": "on α-cristobalite SiO₂(101) with 4.9 single silanols per nm², at a grafted M–OH: HfCl₄ binds at O–H and loses Cl as HCl", "what_changes": "the hydroxide or amide that is grafted beneath", "here": "Sn(OH)₃"}], "method": {"slab": "The slab was cut from the bulk crystal, with two sheets of tetrahedra. Its lowest layers are held at the bulk's places, and their cut bonds are capped with H. Its top was annealed with the learned potential PET-MAD-S 1.6, and r²SCAN+rVV10 then chose among several forms. The cell has r²SCAN+rVV10's own lattice constants. For this record DFT relaxed all but the 40 held atoms of the slab's 118 (SnSi₃₂H₁₈O₆₇), in a periodic cell of 12.86 by 12.86 Å at 99° (1.63 nm²) that is 27.5 Å high.", "dft": "Plane-wave PAW DFT in our DFT code, with a cutoff of 540 eV (around which the plane waves fade out), the Γ point alone, Gaussian smearing of 0.01 eV and a dipole correction. Each gas is one molecule in a box, at the same cutoff. Structures were converged on r²SCAN+rVV10's own forces, to 0.03 eV/Å unless a doubt says otherwise, by our optimiser, in which a learned potential only chooses the next point. Each energy is then a single point with a search for lower electronic states, magnetic ones included. The values in HSE06-D3(BJ), rev-vdW-DF2, RPBE and ωB97M-V are such single points on r²SCAN+rVV10's structures, and not those methods' own minima or saddles. RPBE has no dispersion term, so can put a state that dispersion binds, as it does a large adsorbed molecule, far too high.", "search": "Paths were searched with the potential PET-MAD (PET-MAD-S 1.6, learned from r²SCAN without spin), with D3(BJ) added. From 8 choices of reacting atoms it relaxed 224 poses with the bonds half made, tried to climb from 32 of them to saddles, and drove the bonds from 20 other starts, and found 39 paths, repeats included. The choices were of these sorts: at an OH bonded to one Sn, with that group's own hydrogen; at an OH bonded to one Sn, with the proton of a neighbour, an OH bonded to one Sn. A second learned potential made 168 further searches for saddles and relaxed 200 poses of the adsorbed gas. 9 of the lowest paths were then tried in DFT. The record gives one that runs downhill from the gas if there is one, and otherwise the lowest, preferring those without side reactions. Each saddle has a negative curvature in DFT, and was followed down on both sides. A lower path, or another reaction altogether, may exist. Any barrier between the gas and the path's start wasn't searched for in DFT.", "zero_point_terms": "They are harmonic, from the vibrations of 8 atoms at and around the reacting bonds, with all the others held. Each is for r²SCAN+rVV10's own states, and needn't suit a method whose value is between others.", "warnings": "The optimiser's points go through the program's interface for dynamics, which can warn of a trajectory's energy whenever the search jumps to an unrelated structure. A real change of electronic state at a given structure shows against its single point, and is then listed as a doubt."}, "known_errors": ["This sort of step missed our check against measurements. Against 4 measured apparent activation energies, of silanes with silica's OH and of water with Al–CH₃, with zero-point terms added, r²SCAN+rVV10 was off by 0.27 eV on average (31% of their mean size), and too low in 2. On the same structures the error was 0.26 eV (30%) in HSE06-D3(BJ), 0.28 eV (33%) in rev-vdW-DF2, 0.48 eV (56%) in RPBE. Of 5 differences over 0.3 eV between those cases, r²SCAN+rVV10 had the right sign in 3, and was off by 0.45 eV (55%) on average. One reference was measured in supercritical CO₂, and one is our slope through two measured rates. No barrier of a metal precursor, or on a nitride, was checked. As a rough test of energies, one molecule's ligand exchanges in r²SCAN+rVV10 released this share of a whole cycle's measured heat, which includes the film's condensation: 72% for Al₂O₃.", "In 97 random steps of this kind, searched with one potential, a second search with twice the tries found a path more than 0.1 eV lower, or one with no barrier, in 16, where barriers averaged 0.9 eV. Three slower ones hadn't ended, and neither search can find a mechanism that wasn't among its routes.", "On our structures, mostly of non-metals, VASP's single points repeated 133 of r²SCAN+rVV10's barriers to 0.008 eV on average (1% of their mean size), and 159 reaction energies to 0.012 eV (1%). A finer k-mesh moved such values by under 0.01 eV on average (under 1%), and by 0.17 eV at most.", "Energies are electronic ones, extrapolated to no smearing, with no zero-point, thermal or entropy terms and no spin–orbit coupling. They hold for this slab and coverage, and the slab's size wasn't varied for this case."], "doubts": ["Some of these results are doubtful; see the notes after them."], "reacting_bonds": {"site_and_mechanism": "at an OH bonded to one Sn, with that group's own hydrogen", "bonds_to_form": ["H115–Cl120", "Hf119–O113"], "bonds_to_break": ["O113–H115"], "bonds_free_to_break_or_stay": ["Hf119–Cl120"]}, "outcome": "One saddle was found on the path. The path's largest rise is from the adsorbed complex to the products apart.", "values": [{"quantity": "barrier", "definition": "The energy of the saddle less that of the adsorbed complex. The path itself starts 0.07 eV above the latter, and no barrier between those two was calculated.", "eV": {"r²SCAN+rVV10": 1.14, "HSE06-D3(BJ)": 1.01, "rev-vdW-DF2": 1.0, "RPBE": 1.23, "ωB97M-V": 1.06}, "agreement": "The slab's 4 methods with dispersion span 0.14 eV, or 12% of r²SCAN+rVV10's value.", "zero_point_term_to_add_eV": {"r²SCAN+rVV10": -0.13}}, {"quantity": "saddle's energy from the gas", "definition": "The energy of the saddle less that of the reactants apart. It's negative where the saddle lies below the gas's level.", "eV": {"r²SCAN+rVV10": -0.75, "HSE06-D3(BJ)": -0.77, "rev-vdW-DF2": -0.55, "RPBE": 0.57, "ωB97M-V": -0.84}, "agreement": "The slab's 4 methods with dispersion agree on the sign, and span 0.29 eV, or 39% of r²SCAN+rVV10's value. RPBE, without dispersion, has the opposite sign to r²SCAN+rVV10.", "zero_point_term_to_add_eV": {"r²SCAN+rVV10": -0.08}}, {"quantity": "reverse barrier", "definition": "The energy of the saddle less that of the path's end.", "eV": {"r²SCAN+rVV10": 0.0, "HSE06-D3(BJ)": 0.01, "rev-vdW-DF2": 0.0, "RPBE": 0.04, "ωB97M-V": 0.04}, "agreement": "The slab's 4 methods with dispersion span 0.04 eV.", "zero_point_term_to_add_eV": {"r²SCAN+rVV10": -0.01}}, {"quantity": "largest rise", "definition": "Each method's own largest rise from one state to a later one, between the reactants and the products, among the states that it calculated. In r²SCAN+rVV10 it's from the adsorbed complex to the products apart.", "eV": {"r²SCAN+rVV10": 1.56, "HSE06-D3(BJ)": 1.4, "rev-vdW-DF2": 1.35, "RPBE": 1.23, "ωB97M-V": 1.47}, "agreement": "The slab's 4 methods with dispersion span 0.21 eV, or 13% of r²SCAN+rVV10's value.", "zero_point_term_to_add_eV": {"r²SCAN+rVV10": -0.16}}, {"quantity": "adsorption energy", "definition": "The energy of the adsorbed complex less that of the reactants apart. It's negative where the gas binds, before it reacts. Only places near the reacting sites were searched.", "eV": {"r²SCAN+rVV10": -1.89, "HSE06-D3(BJ)": -1.78, "rev-vdW-DF2": -1.55, "RPBE": -0.66, "ωB97M-V": -1.9}, "agreement": "The slab's 4 methods with dispersion agree on the sign, and span 0.35 eV, or 19% of r²SCAN+rVV10's value. RPBE, without dispersion, has the same sign as r²SCAN+rVV10.", "zero_point_term_to_add_eV": {"r²SCAN+rVV10": 0.04}}, {"quantity": "reaction energy", "definition": "The energy of the products apart less that of the reactants apart. It's negative where the step releases energy. The surface after was relaxed from this path's end, and may not be in its lowest form.", "eV": {"r²SCAN+rVV10": -0.33, "HSE06-D3(BJ)": -0.38, "rev-vdW-DF2": -0.21, "RPBE": 0.4, "ωB97M-V": -0.43}, "agreement": "The slab's 4 methods with dispersion agree on the sign, and span 0.22 eV, or 67% of r²SCAN+rVV10's value. RPBE, without dispersion, has the opposite sign to r²SCAN+rVV10.", "zero_point_term_to_add_eV": {"r²SCAN+rVV10": -0.12}}, {"quantity": "reaction energy to the lowest product found", "definition": "The same equation's energy, to the lowest product of a separate search over sites and conformers, which a learned potential proposed and DFT relaxed. No path to that product was calculated. This case's series take this value. Its route or site, before it relaxed: at an OH on Sn, with the proton of a neighbour, an OH bonded to one Si and one Sn, with the protons on and beside the graft free to move. In it O103 is bonded to Si81 and Sn109; O104 is bonded to H114 and Si82; O110 is bonded to H112, Hf119 and Sn109; H112 is bonded to O110; O113 is bonded to H115 and Sn109; H114 is bonded to O104; H115 is bonded to O113; O116 is bonded to H118, Sn109 and Hf119; H118 is bonded to O116; Hf119 is bonded to O110, O116, Cl120, Cl122 and Cl123.", "eV": {"r²SCAN+rVV10": -1.29, "HSE06-D3(BJ)": -1.34, "rev-vdW-DF2": -1.09, "RPBE": -0.31, "ωB97M-V": -1.38}, "agreement": "The slab's 4 methods with dispersion agree on the sign, and span 0.29 eV, or 22% of r²SCAN+rVV10's value. RPBE, without dispersion, has the same sign as r²SCAN+rVV10."}, {"quantity": "reaction energy before anything leaves", "definition": "The energy of the path's end less that of the reactants apart.", "eV": {"r²SCAN+rVV10": -0.76, "HSE06-D3(BJ)": -0.78, "rev-vdW-DF2": -0.56, "RPBE": 0.53, "ωB97M-V": -0.88}, "agreement": "The slab's 4 methods with dispersion agree on the sign, and span 0.32 eV, or 42% of r²SCAN+rVV10's value. RPBE, without dispersion, has the opposite sign to r²SCAN+rVV10.", "zero_point_term_to_add_eV": {"r²SCAN+rVV10": -0.07}}, {"quantity": "desorption energy of what leaves", "definition": "The energy of the products apart less that of the path's end. It includes the surface's relaxation afterwards, and no barrier to it was searched for.", "eV": {"r²SCAN+rVV10": 0.42, "HSE06-D3(BJ)": 0.4, "rev-vdW-DF2": 0.35, "RPBE": -0.14, "ωB97M-V": 0.44}, "agreement": "The slab's 4 methods with dispersion agree on the sign, and span 0.09 eV, or 21% of r²SCAN+rVV10's value. RPBE, without dispersion, has the opposite sign to r²SCAN+rVV10.", "zero_point_term_to_add_eV": {"r²SCAN+rVV10": -0.04}}], "rate_constants": {"about": "log₁₀ of rates in s⁻¹ over one saddle at one site, by harmonic transition-state theory. Each takes its method's energies, and r²SCAN+rVV10's quantum vibrations of the atoms that the zero-point terms cover, with those under 50 cm⁻¹ raised to that. The spread is that of the methods with dispersion. It isn't the whole error, since tunnelling, other paths, anharmonic motion and the other atoms' entropy are left out. None is given where a barrier is too low for the theory, or from a molecule that the method binds by under 3kT. They haven't been checked against measurements, and aren't rates of growth or etching.", "tables": [{"of": "From the adsorbed complex over the saddle. The molecule can desorb instead, so this doesn't rank gases by how readily they react. The products lie above this saddle, so the whole step can be far slower.", "rates": [{"celsius": 100, "log10_per_second": {"r²SCAN+rVV10": -0.6, "HSE06-D3(BJ)": 1.1, "rev-vdW-DF2": 1.2, "RPBE": -1.9, "ωB97M-V": 0.4}, "spread_in_decades": 1.8}, {"celsius": 200, "log10_per_second": {"r²SCAN+rVV10": 2.4, "HSE06-D3(BJ)": 3.7, "rev-vdW-DF2": 3.8, "RPBE": 1.3, "ωB97M-V": 3.1}, "spread_in_decades": 1.4}, {"celsius": 300, "log10_per_second": {"r²SCAN+rVV10": 4.3, "HSE06-D3(BJ)": 5.4, "rev-vdW-DF2": 5.5, "RPBE": 3.5, "ωB97M-V": 5.0}, "spread_in_decades": 1.2}, {"celsius": 400, "log10_per_second": {"r²SCAN+rVV10": 5.7, "HSE06-D3(BJ)": 6.6, "rev-vdW-DF2": 6.7, "RPBE": 5.0, "ωB97M-V": 6.2}, "spread_in_decades": 1.0}]}]}, "notes": ["In the search for the lowest product the protons around the graft could move. So its bridging O usually keeps an H, with a neighbouring group having lost one instead, and the graft can gain a further bond to the surface. The equation shows neither."], "states": {"about": "All of these are r²SCAN+rVV10's, unless a key names another method. An atom's number is its place in the cell, and a bonded neighbour is any atom within about 1.3 times the sum of the covalent radii, which at a saddle can be a mere contact. Energies count from the surface before the step, with any arriving gas far away. An imaginary wavenumber is from DFT's curvature along a direction that the optimiser's model gave, so its size is a lower limit. Stiff vibrations are the harmonic ones above 1300 cm⁻¹, of the atoms around the reacting bonds alone. A slab's gap and edges are those of the whole thin slab at its k-points, surface states and underside included, so they aren't the material's own. Where a molecule has no bound empty level, its LUMO is a state of its box. The dipole is the whole cell's, and is positive where its positive end is on top.", "in_order": [{"state": "the surface before the step", "is": "a minimum", "lengths_Å": {"O113–H115": 0.96}, "stiff_vibrations_per_cm": [3826], "bonded_neighbours_Å": {"O113": "H115 0.96, Sn109 1.98", "H115": "O113 0.96"}, "bader_charges_e": {"O113": -1.21, "H115": 0.59}, "gap_eV": {"r²SCAN+rVV10": 5.01, "HSE06-D3(BJ)": 6.25}, "band_edges_from_the_vacuum_eV": {"r²SCAN+rVV10": {"highest_filled": -7.86, "lowest_empty": -2.85}, "HSE06-D3(BJ)": {"highest_filled": -8.81, "lowest_empty": -2.56}}, "dipole_e_Å": 0.11}, {"state": "the arriving gas", "is": "a molecule of HfCl₄", "lengths_Å": {"Hf119–Cl120": 2.3}, "bonded_neighbours_Å": {"Hf119": "Cl121 2.30, Cl120 2.30, Cl122 2.30, Cl123 2.30", "Cl120": "Hf119 2.30"}, "bader_charges_e": {"Hf119": 2.39, "Cl120": -0.6}, "homo_lumo_gap_eV": {"r²SCAN+rVV10": 5.88, "HSE06-D3(BJ)": 6.82}}, {"state": "the adsorbed complex", "is": "a minimum off the path, the lowest that was found with the gas whole and none of the step's bonds parted, which may lie at another site", "energy_eV": -1.89, "lengths_Å": {"Hf119–Cl120": 2.32, "Hf119–O116": 2.18, "Cl123–Sn109": 2.52}, "stiff_vibrations_per_cm": [3759], "bonded_neighbours_Å": {"Sn109": "O98 1.95, O110 1.98, O116 2.07, O113 2.08, O103 2.25, Cl123 2.52", "O116": "H118 0.96, Sn109 2.07, Hf119 2.18", "Hf119": "O116 2.18, O113 2.29, Cl120 2.32, Cl121 2.33, Cl122 2.35, Cl123 2.71", "Cl120": "Hf119 2.32", "Cl123": "Sn109 2.52, Hf119 2.71"}, "bader_charges_e": {"Sn109": 2.57, "O116": -1.26, "Hf119": 2.52, "Cl120": -0.61, "Cl123": -0.64, "sum over the atoms from the gas": 0.01}, "gap_eV": {"r²SCAN+rVV10": 4.63, "HSE06-D3(BJ)": 5.53}, "dipole_e_Å": -0.55, "other_bonds_since_the_reactants": "Sn109–Cl123 and O116–Hf119 formed"}, {"state": "the path's start", "is": "a minimum", "energy_eV": -1.82, "lengths_Å": {"H115–Cl120": 3.04, "Hf119–O113": 2.17, "O113–H115": 0.99, "Hf119–Cl120": 2.32}, "other_bonds_since_the_reactants": "O104–Hf119 and Sn109–Cl121 formed, and O103–Sn109 parted"}, {"state": "the saddle", "is": "a saddle", "energy_eV": -0.75, "lengths_Å": {"H115–Cl120": 1.31, "Hf119–O113": 1.98, "O113–H115": 1.85, "Hf119–Cl120": 2.85}, "angles_deg": {"O113–H115–Cl120": 130, "Hf119–Cl120–H115": 70, "H115–O113–Hf119": 89, "Cl120–Hf119–O113": 71}, "imaginary_wavenumber_per_cm": 55, "stiff_vibrations_per_cm": [2556], "bonded_neighbours_Å": {"O113": "Sn109 1.94, Hf119 1.98", "H115": "Cl120 1.31", "Hf119": "O113 1.98, O104 2.27, Cl122 2.33, Cl121 2.38, Cl123 2.41, Cl120 2.85", "Cl120": "H115 1.31, Hf119 2.85"}, "bader_charges_e": {"O113": -1.27, "H115": 0.39, "Hf119": 2.55, "Cl120": -0.36}, "gap_eV": {"r²SCAN+rVV10": 4.48, "HSE06-D3(BJ)": 5.44}, "dipole_e_Å": -0.48, "other_bonds_since_the_reactants": "O104–Hf119 formed"}, {"state": "the path's end", "is": "a minimum", "energy_eV": -0.76, "lengths_Å": {"H115–Cl120": 1.29, "Hf119–O113": 1.96, "O113–H115": 2.31, "Hf119–Cl120": 2.83}, "stiff_vibrations_per_cm": [2858], "bonded_neighbours_Å": {"O113": "Sn109 1.94, Hf119 1.96", "H115": "Cl120 1.29", "Hf119": "O113 1.96, O104 2.27, Cl122 2.33, Cl121 2.39, Cl123 2.42, Cl120 2.83", "Cl120": "H115 1.29, Hf119 2.83"}, "bader_charges_e": {"O113": -1.26, "H115": 0.35, "Hf119": 2.55, "Cl120": -0.3}, "gap_eV": {"r²SCAN+rVV10": 4.47, "HSE06-D3(BJ)": 5.43}, "dipole_e_Å": -0.47, "other_bonds_since_the_reactants": "O104–Hf119 formed"}, {"state": "the surface after the step", "is": "a minimum", "lengths_Å": {"Hf119–O113": 1.9}, "bonded_neighbours_Å": {"O113": "Hf119 1.90, Sn109 1.95", "Hf119": "O113 1.90, O104 2.33, Cl122 2.33, Cl123 2.36, Cl121 2.40"}, "bader_charges_e": {"O113": -1.24, "Hf119": 2.52}, "gap_eV": {"r²SCAN+rVV10": 4.53, "HSE06-D3(BJ)": 5.49}, "band_edges_from_the_vacuum_eV": {"r²SCAN+rVV10": {"highest_filled": -8.1, "lowest_empty": -3.57}, "HSE06-D3(BJ)": {"highest_filled": -8.74, "lowest_empty": -3.25}}, "dipole_e_Å": -0.58, "other_bonds_since_the_reactants": "O104–Hf119 formed"}, {"state": "the leaving gas", "is": "a molecule of HCl", "lengths_Å": {"H115–Cl120": 1.28}, "stiff_vibrations_per_cm": [2970], "bonded_neighbours_Å": {"H115": "Cl120 1.28", "Cl120": "H115 1.28"}, "bader_charges_e": {"H115": 0.29, "Cl120": -0.29}, "homo_lumo_gap_eV": {"r²SCAN+rVV10": 7.77, "HSE06-D3(BJ)": 8.29}}]}, "structures": {"about": "Positions in Å of the reacting groups and the atoms that hold them, with the vacuum along +z. The slab is periodic in its plane, so two bonded atoms may be printed a cell apart. The minima and saddles are r²SCAN+rVV10's.", "the path's start": "O104 1.35 14.42 14.09; Sn109 1.76 11.03 15.58; O113 2.83 12.73 15.86; H115 3.71 12.66 15.44; Hf119 1.87 14.63 16.29; Cl120 3.88 15.68 15.79; Cl121 -0.03 12.75 16.24; Cl122 2.01 14.41 18.61; Cl123 0.29 16.39 16.18", "the saddle": "O104 1.27 14.40 14.05; Sn109 2.48 11.15 15.37; O113 2.68 12.99 15.97; H115 4.11 14.12 15.64; Hf119 1.53 14.58 16.30; Cl120 4.15 15.43 15.59; Cl121 -0.53 13.39 16.45; Cl122 2.00 14.91 18.55; Cl123 0.85 16.81 15.72", "the path's end": "O104 1.27 14.39 14.05; Sn109 2.47 11.16 15.38; O113 2.64 12.99 15.98; H115 4.47 14.38 15.72; Hf119 1.50 14.55 16.30; Cl120 4.05 15.60 15.67; Cl121 -0.57 13.37 16.43; Cl122 1.93 14.89 18.57; Cl123 0.82 16.80 15.72"}, "notes_on_the_results": {"doubts": ["The prepared surface is metastable. ", "Off the path, the search met a minimum at -2.03 eV in r²SCAN+rVV10, in which bonds have already changed (Hf119–Cl120 parted). So there may be an easier way, and no value counts from it.", "This path's product lies 1.0 eV above the lowest that was found in r²SCAN+rVV10, so the rise to it is this path's alone, and the step's may be far lower."]}, "run_times": ["search for the lowest product with the learned potential PET-MAD and D3(BJ), 5 runs (117 to 123 atoms): 263 to 620 s each on 16 vCPUs (AMD EPYC, Intel Xeon).", "first guesses at the step's saddles with the learned potential PET-MAD and D3(BJ), 5 runs (117 to 123 atoms): 291 to 574 s each on 16 vCPUs (AMD EPYC, Intel Xeon).", "relaxations with a learned potential, and not DFT, 6 runs (115 to 123 atoms): 32 to 52 s each on one shared H100.", "checks of the proposed structures with the learned potential PET-MAD and D3(BJ), 6 runs (117 to 123 atoms): 31 to 363 s each on 8 vCPUs (AMD EPYC, Intel Xeon).", "r²SCAN+rVV10 relaxation in our DFT code, with the learned potential PET-MAD choosing the steps, 32 runs (112 to 123 atoms): 25 to 245 s each on 16 vCPUs (AMD EPYC, AMD EPYC 9755, Intel Xeon).", "r²SCAN+rVV10 single point in our DFT code, with a search for lower electronic states, 35 runs (112 to 123 atoms): 40 to 285 s each on 16 vCPUs (AMD EPYC, AMD EPYC 9755, Intel Xeon, Intel Xeon 6975P-C).", "r²SCAN+rVV10 relaxation of a molecule in our DFT code, with the learned potential PET-MAD choosing the steps, 4 runs (2 to 5 atoms): 12 to 62 s each on 8 vCPUs (AMD EPYC, Intel Xeon).", "r²SCAN+rVV10 single point of a molecule in our DFT code, with a search for lower electronic states, 4 runs (2 to 5 atoms): 15 to 40 s each on 8 vCPUs (AMD EPYC, Intel Xeon).", "search for the step's paths with the learned potential PET-MAD and D3(BJ) (123 atoms): 5,377 s on 16 vCPUs (AMD EPYC).", "searches for saddles and their ends with a learned potential, and not DFT, 3 runs (123 atoms): 30 to 202 s each on one shared H100.", "turning groups about their bonds, with no energies: 2 s on 4 vCPUs (AMD EPYC).", "r²SCAN+rVV10 search for saddles and their ends in our DFT code, with the learned potential PET-MAD choosing the steps (123 atoms): 3,376 s on 16 vCPUs (Intel Xeon).", "relaxations with the learned potential PET-MAD and D3(BJ), 2 runs (121 atoms): 103 to 206 s each on 16 vCPUs (Intel Xeon).", "rev-vdW-DF2 single point in our DFT code, with a search for lower electronic states, 2 runs (118 to 121 atoms): 82 to 83 s each on 16 vCPUs (Intel Xeon).", "RPBE single point in our DFT code, with a search for lower electronic states, 2 runs (118 to 121 atoms): 81 to 211 s each on 16 vCPUs (Intel Xeon).", "HSE06-D3(BJ) single point in our DFT code, with a search for lower electronic states (121 atoms): 17 s on one H100.", "ωB97M-V single point in our DFT code, with a search for lower electronic states (121 atoms): 50 s on one H100.", "rev-vdW-DF2 single point of a molecule in our DFT code, with a search for lower electronic states, 2 runs (2 to 5 atoms): 22 to 50 s each on 8 vCPUs (AMD EPYC, Intel Xeon).", "RPBE single point of a molecule in our DFT code, with a search for lower electronic states, 2 runs (2 to 5 atoms): 8 to 30 s each on 8 vCPUs (AMD EPYC, Intel Xeon).", "HSE06-D3(BJ) single point of a molecule in our DFT code, with a search for lower electronic states, 2 runs (2 to 5 atoms): 24 to 51 s each on 8 vCPUs (AMD EPYC, Intel Xeon).", "ωB97M-V single point of a molecule in our DFT code, with a search for lower electronic states, 2 runs (2 to 5 atoms): 49 to 129 s each on 8 vCPUs (AMD EPYC, Intel Xeon).", "HSE06-D3(BJ) single point in our DFT code, with a search for lower electronic states (118 atoms): 190 s on 16 vCPUs (AMD EPYC).", "ωB97M-V single point in our DFT code, with a search for lower electronic states (118 atoms): 530 s on 16 vCPUs (AMD EPYC).", "rev-vdW-DF2 single points on 4 structures in our DFT code, with a search for lower electronic states (123 atoms): 224 s on 16 vCPUs (Intel Xeon).", "RPBE single points on 4 structures in our DFT code, with a search for lower electronic states (123 atoms): 144 s on 16 vCPUs (AMD EPYC).", "HSE06-D3(BJ) single points on 4 structures in our DFT code, with a search for lower electronic states (123 atoms): 72 s on one H100.", "ωB97M-V single points on 4 structures in our DFT code, with a search for lower electronic states (123 atoms): 144 s on one H100.", "r²SCAN+rVV10 force constants by finite differences in our DFT code, 5 runs (118 to 123 atoms): 214 to 1,009 s each on 16 vCPUs (Intel Xeon).", "r²SCAN+rVV10 force constants by finite differences in our DFT code, 2 runs (2 to 5 atoms): 72 to 82 s each on 8 vCPUs (AMD EPYC, Intel Xeon)."]}